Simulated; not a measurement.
{"formula": "AlAs", "space_group": "F-43m", "property": "a dopant's or impurity's charge states, levels and formation energy", "of": {"defect": "interstitial W"}, "series": ["Guests between the atoms in AlAs (F-43m)", "W between the atoms in different crystals"], "results": {"r²SCAN": {"method": {"name": "r²SCAN supercell at one k-point, searched from several starting structures in PBEsol, corrected for its size, and set against HSE06's band edges, with the energies of the states that are stable or nearly so from a larger supercell of 128 atoms", "program": "VASP 6.6.1 for the supercells and the alignment of the band edges, and our DFT code for the host's permittivities, gap in HSE06 and competing phases, with our own scripts for the search, the relaxations and the size correction", "known_error": "As it's run here, against 10 measured levels of interstitials (all in Si or Ge), this method was 0.08 eV off on average, or 7% of the gap (18% at worst), where guessing mid-gap is 27% off. Any that it didn't find in the gap (2) count as at its edge. That passed our mark. As it's run here, against 33 measured levels of 4d and 5d metals on a site (21 in Si or Ge), this method was 0.18 eV off on average, or 14% of the gap (35% at worst), and mostly too high, where guessing mid-gap is 26% off. Any that it didn't find in the gap (5) count as at its edge. That passed our mark. The tests of the method as it's run here weren't blind: the calculation, and our rules for which values count, were refined after results on those cases had been seen, though nothing was fitted to them. Formation energies were checked only for 8 interstitial 3d metals in Si, and were 0.43 eV (16%) from measured ones on average, and mostly too low.", "formation_energies": "They are VASP's, all lowered by 0.03 eV, which is our DFT code's difference from it on single points at a charge of +1, each with its own elements. That is because VASP's PAW files here are lighter."}, "values": {"host_band_gap_in_HSE06_eV": 2.09, "stable_charges": [3, 2, 1, 0], "transition_levels": [{"charges": "+3/+2", "above_valence_band_eV": 0.05, "below_conduction_band_eV": 2.04}, {"charges": "+2/+1", "above_valence_band_eV": 0.58, "below_conduction_band_eV": 1.51}, {"charges": "+1/0", "above_valence_band_eV": 1.13, "below_conduction_band_eV": 0.96}], "formation_energy_with_fermi_level_at_valence_band_top_eV": {"+3": 2.59, "+2": 2.64, "+1": 3.22, "0": 4.35, "-1": 6.99}, "formation_energy_with_fermi_level_in_mid_gap_eV": 4.27, "growth_for_these_energies": {"favours_the_defect": "most", "chemical_potentials_from_elements_at_0_K_eV": {"W": 0.0}, "in_equilibrium_with": ["elemental W"]}, "unpaired_electrons": {"+3": 3, "+2": 2, "+1": 1, "0": 0}, "capture_of_a_carrier": {"charge_before": 0, "captures": "hole", "zero_phonon_line_eV": 1.13, "relaxation_energy_eV": 0.19, "mean_phonon_energy_meV": 36, "huang_rhys_factor": 5.2, "classical_barrier_to_nonradiative_capture_eV": 1.17, "emission_peak_if_radiative_eV": 0.94, "emission_width_at_300_K_eV": 0.25}}, "bader_charges": {"method": "Bader's partition of r²SCAN's density in our DFT code, on VASP's structures and spins, in units of e. They are usually much smaller than formal charges.", "by_the_cell's_charge": {"+3": {"guest": 0.38, "nearest_neighbours": [{"element": "Al", "count": 4, "mean_charge": 2.11, "in_the_perfect_crystal": 2.11}, {"element": "As", "count": 6, "mean_charge": -1.86, "in_the_perfect_crystal": -2.11}]}, "+2": {"guest": 0.04, "nearest_neighbours": [{"element": "Al", "count": 4, "mean_charge": 2.12, "in_the_perfect_crystal": 2.11}, {"element": "As", "count": 6, "mean_charge": -1.91, "in_the_perfect_crystal": -2.11}]}, "+1": {"guest": -0.31, "nearest_neighbours": [{"element": "Al", "count": 4, "mean_charge": 2.12, "in_the_perfect_crystal": 2.11}, {"element": "As", "count": 6, "mean_charge": -1.95, "in_the_perfect_crystal": -2.11}]}, "0": {"guest": -0.66, "nearest_neighbours": [{"element": "Al", "count": 4, "mean_charge": 2.13, "in_the_perfect_crystal": 2.11}, {"element": "As", "count": 6, "mean_charge": -1.99, "in_the_perfect_crystal": -2.11}]}}}, "second_code": {"method": "Our DFT code repeated the stable states in r²SCAN as single points on VASP's structures and spins, with its own PAW files and its own energies of the elements. It then searched each for a lower electronic state, with the spin free and the atoms held. The structures, the band edges, any change in a larger supercell and any hydrogen-like estimate are taken from the first calculation, so those aren't checked.", "levels_above_valence_band": {"(+3/+2)": {"VASP_eV": 0.05, "dft_eV": 0.07, "difference_as_percent_of_the_gap": 1.1}, "(+2/+1)": {"VASP_eV": 0.58, "dft_eV": 0.6, "difference_as_percent_of_the_gap": 1.0}, "(+1/0)": {"VASP_eV": 1.13, "dft_eV": 1.15, "difference_as_percent_of_the_gap": 0.7}}, "formation_energy_from_the_elements_in_mid_gap": {"VASP_eV": 4.3, "dft_eV": 4.26, "difference_as_percent": -0.7}, "search_by_charge": {"+3": "It found no state more than 0.05 eV lower.", "+2": "It found no state more than 0.05 eV lower.", "+1": "It found no state more than 0.05 eV lower.", "0": "It found no state more than 0.05 eV lower."}}, "g0w0": {"method": "Our DFT code ran G₀W₀ from r²SCAN, without spin–orbit coupling, on the host's own cell, with a k-mesh of 4×4×4, and on the defect's closed shells, with the supercell's 54 sites and one k-point. A closed shell's quasiparticle gives the level with the atoms held, and our own code corrects that for the cell's size, taking its charge as a point. VASP's energy of the relaxation that follows is added where an electron leaves, and subtracted where one arrives. A level that takes several electrons at once is the mean of its steps. These levels weren't converged in the cell's size or checked against measurements, and a d or f level can depend strongly on the functional from which G₀W₀ starts.", "host's_gap_eV": 2.4, "levels": {"(+1/0)": {"r²SCAN's_level_as_percent_of_HSE06's_gap": 54, "G₀W₀'s_level_above_its_valence_band_eV": 1.27, "as_percent_of_its_gap": 53, "steps": [{"from_charge": 0, "to_charge": 1, "G₀W₀'s_level_with_the_atoms_held_eV": 1.09, "r²SCAN's_relaxation_energy_eV": 0.19, "change_in_a_larger_supercell_eV": -0.01}]}}}}, "HSE06": {"method": {"name": "HSE06 supercell at one k-point, with the atoms relaxed from where r²SCAN left them after a search in PBEsol, and corrected for its size, with r²SCAN's changes of energy in a larger supercell of 128 atoms", "program": "Our DFT code, after the semilocal runs in VASP 6.6.1, with our own scripts for the search, the relaxations and the size correction", "known_error": "As it's run here, against 9 measured levels of interstitials (all in Si or Ge), this method was 0.13 eV off on average, or 12% of the gap (28% at worst), where guessing mid-gap is 26% off. Any that it didn't find in the gap (2) count as at its edge. That missed our pass mark, since it lacked over a fifth of the levels. It gave no value for 1 more. As it's run here, against 33 measured levels of 4d and 5d metals on a site (21 in Si or Ge), this method was 0.12 eV off on average, or 10% of the gap (32% at worst), and mostly too high, where guessing mid-gap is 26% off. Any that it didn't find in the gap (6) count as at its edge. That passed our mark. The tests of the method as it's run here weren't blind: the calculation, and our rules for which values count, were refined after results on those cases had been seen, though nothing was fitted to them."}, "values": {"host_band_gap_eV": 2.09, "stable_charges": [3, 2, 1, 0], "transition_levels": [{"charges": "+3/+2", "above_valence_band_eV": 0.03, "below_conduction_band_eV": 2.06}, {"charges": "+2/+1", "above_valence_band_eV": 0.57, "below_conduction_band_eV": 1.52}, {"charges": "+1/0", "above_valence_band_eV": 1.13, "below_conduction_band_eV": 0.96}], "capture_of_a_carrier": {"charge_before": 0, "captures": "hole", "zero_phonon_line_eV": 1.13, "relaxation_energy_eV": 0.18, "mean_phonon_energy_meV": 39, "huang_rhys_factor": 4.7, "classical_barrier_to_nonradiative_capture_eV": 1.21, "emission_peak_if_radiative_eV": 0.95, "emission_width_at_300_K_eV": 0.25}}}, "DD-RSH-CAM": {"method": {"name": "DD-RSH-CAM supercell at one k-point, with the atoms relaxed from where r²SCAN left them after a search in PBEsol, and corrected for its size, with r²SCAN's changes of energy in a larger supercell of 128 atoms", "program": "Our DFT code, after the semilocal runs in VASP 6.6.1, with our own scripts for the search, the relaxations and the size correction", "known_error": "As it's run here, against 9 measured levels of interstitials (all in Si or Ge), this method was 0.23 eV off on average, or 20% of the gap (54% at worst), and mostly too high, where guessing mid-gap is 26% off. Any that it didn't find in the gap (2) count as at its edge. That missed our pass mark, since it lacked over a fifth of the levels. It gave no value for 1 more. As it's run here, against 31 measured levels of 4d and 5d metals on a site (21 in Si or Ge), this method was 0.17 eV off on average, or 13% of the gap (32% at worst), and mostly too high, where guessing mid-gap is 25% off. Any that it didn't find in the gap (6) count as at its edge. That passed our mark. It gave no value for 2 more. The tests of the method as it's run here weren't blind: the calculation, and our rules for which values count, were refined after results on those cases had been seen, though nothing was fitted to them."}, "values": {"host_band_gap_eV": 2.23, "stable_charges": [3, 2, 1, 0], "transition_levels": [{"charges": "+3/+2", "above_valence_band_eV": 0.13, "below_conduction_band_eV": 2.1}, {"charges": "+2/+1", "above_valence_band_eV": 0.65, "below_conduction_band_eV": 1.58}, {"charges": "+1/0", "above_valence_band_eV": 1.2, "below_conduction_band_eV": 1.03}], "capture_of_a_carrier": {"charge_before": 0, "captures": "hole", "zero_phonon_line_eV": 1.2, "relaxation_energy_eV": 0.18, "mean_phonon_energy_meV": 40, "huang_rhys_factor": 4.6, "classical_barrier_to_nonradiative_capture_eV": 1.4, "emission_peak_if_radiative_eV": 1.02, "emission_width_at_300_K_eV": 0.25}}}}, "agreement": "The functionals r²SCAN, HSE06 and DD-RSH-CAM agree that this defect can turn positive (a donor level), and that it is stable at a charge of +3, +2, +1 and 0. A level counts here however deep it is, and needn't dope the crystal. Of the levels that can be compared, (+3/+2) differs most: r²SCAN, HSE06 and DD-RSH-CAM put it 2%, 1% and 6% of the way up their gaps, and differ by 5% of the gap. These results aren't independent: the hybrids start from r²SCAN's structures and spins, or from each other's, and try no other charge, and r²SCAN takes HSE06's band edges.", "formation_energy_from_the_elements_in_mid_gap": {"about": "The guest comes from its element at 0 K, and any atom that it replaces returns to its own, so no compound limits their chemical potentials. The Fermi level is in the middle of HSE06's gap, and each method has its own lowest charge there. The elements have r²SCAN's structures and magnetic orders in each method, but for weak moments and moves worth under 0.05 eV, and any change that r²SCAN found in a larger supercell is added in each. Unless it's noted otherwise, the r²SCAN and rev-vdW-DF2 values are VASP's, shifted by our DFT code's difference from it on single points in r²SCAN. The HSE06 value comes from the same code and supercells as its levels, with no dispersion forces. The rev-vdW-DF2 value comes from single points in VASP on r²SCAN's structures and spins, at each charge within 0.5 eV of the lowest in r²SCAN. HSE06's and rev-vdW-DF2's formation energies haven't been checked against measurements. HSE06's value rests on elemental W, and a hybrid is poorly suited to a metal with partly filled d bands.", "r²SCAN": {"program": "VASP, shifted towards our DFT code", "charge": 1, "energy_eV": 4.26}, "HSE06": {"program": "our DFT code", "charge": 1, "energy_eV": 4.22, "by_charge_with_fermi_level_at_valence_band_top_eV": {"+3": 2.58, "+2": 2.61, "+1": 3.18, "0": 4.31}}, "rev-vdW-DF2": {"program": "VASP, shifted towards our DFT code", "charge": 1, "energy_eV": 4.3}, "agreement": {"on_the_sign": "they agree", "spread_eV": 0.08, "spread_as_percent_of_the_mean_size": 2}}, "explaining_quantities": {"about": "These are for the first supercell, and the charges that came out stable, except those whose energy is only an estimate. Each functional relaxes from the last one's structure, and stops once it's predicted to gain under 8 meV more (16 in r²SCAN, after its first step), so distances may be a few hundredths of an Å off its own minimum, or still the last one's. One k-point can split bonds that should be equal, by as much as 6% for a soft centre in a narrow gap, and so a splitting of that size doesn't show a real distortion. A guest's move off its site may be false too. Orbitals are Kohn–Sham ones at the supercell's one k-point, which misses the band edges, and count from that functional's own valence-band top with no correction for the cell's charge, so they aren't transition levels. The nearest atoms needn't all be bonded.", "host_band_edges_on_r²SCAN's_structure_with_the_mean_potentials_aligned": {"r²SCAN": {"valence_band_top_eV": 0.0, "conduction_band_bottom_eV": 1.81}, "HSE06": {"valence_band_top_eV": -0.24, "conduction_band_bottom_eV": 1.85}}, "host_static_permittivity_in_r²SCAN_principal_values": [10.2, 10.2, 10.2], "r²SCAN": {"moments_and_shares": "within VASP's atomic spheres", "by_charge": {"+3": {"nearest_atoms_Å": {"Al": [2.66, 2.66, 2.67, 2.67], "As": [2.8, 2.8, 2.8, 2.8, 2.81, 2.81]}, "largest_move_of_a_host_atom_Å": 0.21, "the_cell's_moment_μB": 3, "moment_on_the_guest_μB": 2.04, "highest_filled_orbital": {"eV": -0.23, "percent_on_the_guest": 1}, "lowest_empty_orbital": {"eV": 0.63, "percent_on_the_guest": 75}}, "+2": {"nearest_atoms_Å": {"Al": [2.56, 2.63, 2.65, 2.66], "As": [2.78, 2.79, 2.8, 2.83, 2.85, 2.85]}, "largest_move_of_a_host_atom_Å": 0.2, "the_cell's_moment_μB": 2, "moment_on_the_guest_μB": 1.36, "highest_filled_orbital": {"eV": 0.33, "percent_on_the_guest": 71}, "lowest_empty_orbital": {"eV": 0.91, "percent_on_the_guest": 73}}, "+1": {"nearest_atoms_Å": {"Al": [2.53, 2.54, 2.63, 2.63], "As": [2.76, 2.84, 2.84, 2.84, 2.84, 2.86]}, "largest_move_of_a_host_atom_Å": 0.18, "the_cell's_moment_μB": 1, "moment_on_the_guest_μB": 0.68, "highest_filled_orbital": {"eV": 0.62, "percent_on_the_guest": 69}, "lowest_empty_orbital": {"eV": 1.22, "percent_on_the_guest": 72}}, "0": {"nearest_atoms_Å": {"Al": [2.52, 2.53, 2.57, 2.57], "As": [2.84, 2.84, 2.84, 2.84, 2.84, 2.85]}, "largest_move_of_a_host_atom_Å": 0.1, "the_cell's_moment_μB": 0, "highest_filled_orbital": {"eV": 0.92, "percent_on_the_guest": 70}, "lowest_empty_orbital": {"eV": 2.27, "percent_on_the_guest": 28}}}}, "HSE06": {"moments_and_shares": "Hirshfeld's and Voronoi's, in our DFT code", "by_charge": {"+3": {"nearest_atoms_Å": {"Al": [2.68, 2.68, 2.68, 2.68], "As": [2.79, 2.79, 2.79, 2.79, 2.79, 2.79]}, "largest_move_of_a_host_atom_Å": 0.23, "the_cell's_moment_μB": 3, "moment_on_the_guest_μB": 1.99, "highest_filled_orbital": {"eV": -0.28, "percent_on_the_guest": 1}, "lowest_empty_orbital": {"eV": 1.16, "percent_on_the_guest": 46}}, "+2": {"nearest_atoms_Å": {"Al": [2.56, 2.65, 2.67, 2.68], "As": [2.77, 2.78, 2.79, 2.82, 2.83, 2.84]}, "largest_move_of_a_host_atom_Å": 0.21, "the_cell's_moment_μB": 2, "moment_on_the_guest_μB": 1.31, "highest_filled_orbital": {"eV": 0.25, "percent_on_the_guest": 44}, "lowest_empty_orbital": {"eV": 1.43, "percent_on_the_guest": 43}}, "+1": {"nearest_atoms_Å": {"Al": [2.54, 2.55, 2.65, 2.66], "As": [2.75, 2.82, 2.82, 2.83, 2.83, 2.84]}, "largest_move_of_a_host_atom_Å": 0.2, "the_cell's_moment_μB": 1, "moment_on_the_guest_μB": 0.66, "highest_filled_orbital": {"eV": 0.57, "percent_on_the_guest": 42}, "lowest_empty_orbital": {"eV": 1.74, "percent_on_the_guest": 42}}, "0": {"nearest_atoms_Å": {"Al": [2.53, 2.54, 2.58, 2.58], "As": [2.82, 2.83, 2.83, 2.83, 2.83, 2.84]}, "largest_move_of_a_host_atom_Å": 0.11, "the_cell's_moment_μB": 0, "highest_filled_orbital": {"eV": 0.87, "percent_on_the_guest": 43}, "lowest_empty_orbital": {"eV": 2.61, "percent_on_the_guest": 6}}}}, "DD-RSH-CAM": {"moments_and_shares": "Hirshfeld's and Voronoi's, in our DFT code", "by_charge": {"+3": {"nearest_atoms_Å": {"Al": [2.69, 2.69, 2.69, 2.69], "As": [2.79, 2.79, 2.79, 2.79, 2.79, 2.79]}, "largest_move_of_a_host_atom_Å": 0.23, "the_cell's_moment_μB": 3, "moment_on_the_guest_μB": 2.04, "highest_filled_orbital": {"eV": -0.29, "percent_on_the_guest": 1}, "lowest_empty_orbital": {"eV": 1.38, "percent_on_the_guest": 44}}, "+2": {"nearest_atoms_Å": {"Al": [2.56, 2.65, 2.67, 2.68], "As": [2.77, 2.78, 2.79, 2.82, 2.83, 2.83]}, "largest_move_of_a_host_atom_Å": 0.22, "the_cell's_moment_μB": 2, "moment_on_the_guest_μB": 1.35, "highest_filled_orbital": {"eV": 0.21, "percent_on_the_guest": 43}, "lowest_empty_orbital": {"eV": 1.63, "percent_on_the_guest": 41}}, "+1": {"nearest_atoms_Å": {"Al": [2.54, 2.55, 2.65, 2.66], "As": [2.75, 2.82, 2.82, 2.83, 2.83, 2.84]}, "largest_move_of_a_host_atom_Å": 0.2, "the_cell's_moment_μB": 1, "moment_on_the_guest_μB": 0.68, "highest_filled_orbital": {"eV": 0.52, "percent_on_the_guest": 41}, "lowest_empty_orbital": {"eV": 1.93, "percent_on_the_guest": 40}}, "0": {"nearest_atoms_Å": {"Al": [2.53, 2.54, 2.58, 2.58], "As": [2.82, 2.82, 2.83, 2.83, 2.83, 2.84]}, "largest_move_of_a_host_atom_Å": 0.11, "the_cell's_moment_μB": 0, "highest_filled_orbital": {"eV": 0.8, "percent_on_the_guest": 42}, "lowest_empty_orbital": {"eV": 2.76, "percent_on_the_guest": 6}}}}}, "structure": {"host": {"relaxed_in": "r²SCAN", "relaxed_by": "our DFT code", "cell": {"a": 5.679}, "sites": [["Al", "4a", 0, 0, 0], ["As", "4c", 0.25, 0.25, 0.25]], "starting_structure": "a measured one from the Crystallography Open Database"}, "defect_in_r²SCAN": {"supercell_vectors_Å": [[-8.518, 0.0, 8.518], [0.0, 8.518, 8.518], [-8.518, 8.518, 0.0]], "the_16_nearest_atoms_from_the_guest_by_charge_Å": {"+3": [["Al", 1.54, 1.54, 1.54], ["Al", -1.54, 1.54, -1.54], ["Al", -1.54, -1.54, 1.54], ["Al", 1.54, -1.54, -1.54], ["As", -2.8, -0.01, 0.01], ["As", -0.01, -0.01, 2.8], ["As", 0.01, -0.01, -2.8], ["As", 2.8, -0.01, -0.01], ["As", 0.0, -2.81, 0.0], ["As", 0.0, 2.81, 0.0], ["Al", 1.46, 4.27, -1.45], ["Al", -1.45, 4.27, 1.46], ["Al", -1.45, 1.45, 4.27], ["Al", -4.27, 1.45, 1.46], ["Al", 4.27, 1.45, -1.45], ["Al", 1.46, 1.45, -4.27]], "+2": [["Al", -1.48, 1.49, -1.46], ["Al", 1.5, 1.56, 1.5], ["Al", -1.57, -1.53, 1.5], ["Al", 1.52, -1.53, -1.56], ["As", -0.02, -0.01, 2.78], ["As", 2.79, -0.01, -0.02], ["As", 0.0, -2.8, -0.01], ["As", 0.02, -0.03, -2.83], ["As", -2.85, -0.02, 0.02], ["As", 0.02, 2.85, 0.01], ["Al", 1.43, -1.45, 4.25], ["Al", 4.25, -1.45, 1.43], ["Al", -1.46, 1.44, 4.25], ["Al", 4.25, 1.44, -1.46], ["Al", 1.44, -4.27, 1.43], ["Al", -1.45, -4.26, -1.45]], "+1": [["Al", -1.47, 1.47, -1.46], ["Al", 1.47, 1.47, 1.46], ["Al", 1.55, -1.47, -1.54], ["Al", -1.55, -1.47, 1.54], ["As", 0.0, -2.76, 0.0], ["As", -0.04, -0.01, 2.84], ["As", 0.04, -0.01, -2.84], ["As", -2.84, -0.01, 0.03], ["As", 2.84, 0.0, -0.03], ["As", 0.0, 2.86, 0.0], ["Al", -1.44, -4.23, -1.43], ["Al", 1.43, -4.24, 1.43], ["Al", -1.42, -1.43, -4.26], ["Al", 1.43, -1.43, 4.26], ["Al", -4.26, -1.43, -1.42], ["Al", 4.26, -1.43, 1.42]], "0": [["Al", -1.46, 1.45, -1.46], ["Al", 1.47, 1.45, 1.47], ["Al", -1.47, -1.49, 1.48], ["Al", 1.48, -1.49, -1.48], ["As", 0.0, 2.84, 0.0], ["As", -2.84, 0.0, 0.02], ["As", 2.84, 0.0, -0.02], ["As", 0.02, 0.0, -2.84], ["As", -0.02, 0.0, 2.84], ["As", 0.0, -2.85, 0.0], ["Al", -1.42, 4.23, 1.43], ["Al", 1.43, 4.24, -1.42], ["Al", -4.24, 1.41, 1.44], ["Al", -4.24, -1.44, -1.41], ["Al", -1.44, 1.41, 4.25], ["Al", -1.41, -1.44, -4.25]]}}}, "notes": {"on all the methods": ["Charges from +4 to −2 were calculated, in a supercell of 54 atoms whose images lie 12.0 Å apart. There, at one mean-value k-point, away from Γ, VASP relaxed 77 defect structures with PBEsol, and then, with r²SCAN, the best at each charge that the defect held. A relaxation stops, often at its first step in the second functional, once it is predicted to gain under 4 meV more in the first or 8 meV in the second (16 after its first step), and that gain is counted. One that runs out of steps may have up to 50 meV left. The size correction (after Kumagai and Oba) uses a static permittivity of 10.3. Of the structures in PBEsol, 48 began from random places, at charges of +3, +2, +1 and 0. Where PBEsol left other forms near the best there, the lowest few were relaxed in r²SCAN too. That stage found no clearly lower state that is counted.", "Only its likeliest places and some random ones were calculated, so a lower one may have been missed.", "A guest that takes a host atom's site, and leaves that atom between the others, can count as this defect too, but the search often misses such forms. The values aren't compared with those of the two as separate defects, which may cost less.", "Only the nearest neighbours are listed, so longer bonds may be left out.", "Every value leaves out spin–orbit coupling, which in r²SCAN narrows the host's gap by 0.09 eV (5%). It is strong in the 5d shell of W, so any level or spin that involves that shell is less sure.", "The host was relaxed with its symmetry kept. On a coarser k-mesh that both codes took, VASP's gap with the supercell's PAW files differs from our DFT code's in HSE06 by +0.011 eV (+0.5%), and in DD-RSH-CAM by +0.055 eV (+2.5%). The conduction-band bottom is set by our DFT code's gap, so depths below it from VASP's cells would change by as much against VASP's own.", "DD-RSH-CAM's share of exact exchange comes from the electronic permittivity in r²SCAN, and wasn't made self-consistent. Fitted to the screening in the random-phase approximation on r²SCAN's bands, its inverse range is 1.19 Å⁻¹.", "The search can still miss a lower structure. In 91 settled defects of a random sample, twelve further random starting structures at each charge that they held lowered the least energy at some Fermi level by over 0.1 eV in 11, in r²SCAN's first supercell. The median of those falls was 0.4 eV (17% of the gap), and the largest 1.9 eV. Counting unstable charges too, 27 of 424 states fell by over 0.1 eV. This record's values include no such further random structures.", "To scale any error here, 0.1 eV is 4.8% of this crystal's gap in HSE06. The tests and other runs of ours that the methods' notes cite mostly used earlier builds of the programs."], "on r²SCAN": ["Aligned by the mean electrostatic potential, HSE06's valence-band top lies 0.24 eV below r²SCAN's, and its conduction-band bottom 0.05 eV above r²SCAN's, whose gap is 1.81 eV with the supercell's settings. Unless it is said below, a deep level stays put while those edges move, so its depth changes by that edge's shift.", "With r²SCAN, VASP also relaxed the states that are stable or nearly so in a larger supercell, of 128 atoms whose images lie 16.1 Å apart, and corrected them likewise. That changed their energies by −0.15 eV at +3, −0.03 eV at +2, +0.02 eV at +1 and +0.01 eV at 0. The results include those changes, while the structures and the relaxation that follows a capture are the first cell's. Any other charge takes the change of the nearest one that was repeated. Counting from the valence-band top, the first cell alone gave (+2/+1) at 0.53 eV; (+1/0) at 1.14 eV. A still larger cell might move (+3/+2) by up to as much again, either way.", "At a charge of +3, with three unpaired electrons and 84% of the atoms' spin on one W, it has 4 Al at 2.67 Å and 6 As at 2.80 Å. At a charge of +2, with two unpaired electrons and 84% of the atoms' spin on one W, it has 4 Al at 2.56 to 2.66 Å and 6 As at 2.78 to 2.85 Å. At a charge of +1, with one unpaired electron and 82% of the atoms' spin on one W, it has 4 Al at 2.53 to 2.63 Å and 6 As at 2.76 to 2.86 Å. At a charge of 0, it has 4 Al at 2.52 to 2.57 Å and 6 As at 2.84 Å.", "At a charge of 0 the defect can capture a hole from the valence-band top, which frees 1.13 eV. The atoms then move, by 1.4 amu^½ Å in mass-weighted distance, and give 0.19 eV to phonons, so the emission peaks at 0.94 eV. Of that relaxation, 0.05 eV is the correction for the cell's size, mostly for the ions' polarisation beyond it. The motion and its forces are only those within the cell. By the forces that set off that motion, the phonons' mean energy is 36 meV, and so the Huang–Rhys factor is 5.2. That makes the band 0.20 eV wide at half its height in the cold, and 0.25 eV at 300 K. The two states' parabolas cross 1.2 eV up, which is the classical barrier to capture without light. Any error in HSE06's gap passes into these energies. Stiff modes rule the phonons' mean energy, so the Huang–Rhys factor is a lower bound. This isn't the light of a transition within W's own d or f shells, which wasn't calculated. In our tests of an earlier version of this method in GaN, emission peaks were 0.15 to 0.9 eV too low, or 4 to 26% of its gap.", "Where W has a partly filled d or f shell, its levels are less sure, since r²SCAN misplaces such a shell. That near the valence-band top, and at so high a charge, (+3/+2) may not lie in the gap at all, given the error of the correction for the cell's size.", "With the Fermi level at the valence-band top, the formation energy is 9.93 eV at a charge of −2. By these runs that charge is never stable, and in a larger cell the defect may not keep it.", "At a charge of −1, where it isn't stable, the last carriers may be the band's own, which only so small a cell holds near the defect. The size correction reaches 1.9 eV in the first supercell, so the energy at a charge of +3 is less sure. The level (+3/+2) lies inside r²SCAN's own valence band, and would leave the gap if it moved with that edge to HSE06's.", "The chemical potentials rest on energies at 0 K in r²SCAN, by our DFT code, of the elements, the host and any competing phases, each relaxed within its symmetry and searched for lower magnetic states in small cells. Those phases were picked from lists of known and predicted crystals by earlier calculations and learned potentials' estimates, so one may have been missed. Unmeasured cells that seem to be only the host with a little of the guest weren't counted."], "on HSE06": ["Our DFT code then relaxed the perfect cell and six of the defect's structures in HSE06, on the same lattice. The perfect cell's atoms hardly moved. The valence-band top is the perfect cell's highest level, moved by HSE06's step from its k-point to the true top, and the gap of 2.1 eV is HSE06's by our DFT code.", "At each structure's end our DFT code searched for a lower electronic state, with the net spin free. The atoms were held in that search, so it can miss a state that is lower only once they have moved. For the states that count it found none more than 0.03 eV lower.", "With r²SCAN, VASP also relaxed the states that are stable or nearly so in a larger supercell, of 128 atoms whose images lie 16.1 Å apart, and corrected them likewise. That changed their energies by −0.15 eV at +3, −0.03 eV at +2, +0.02 eV at +1 and +0.01 eV at 0. HSE06 wasn't run in that cell, and its energies at those charges are given the same changes. A still larger cell might move a level by up to as much again, either way. Any other charge takes the change of the nearest one that was repeated.", "As the Fermi level rises through the gap, the defect's charge goes from +3 to +2, then +1, then 0. (+3/+2) lies 0.03 eV above the valence-band top and 2.06 eV below the conduction-band bottom. (+2/+1) lies 0.57 eV above the valence-band top and 1.52 eV below the conduction-band bottom. (+1/0) lies 1.13 eV above the valence-band top and 0.96 eV below the conduction-band bottom. No negative state was found to be stable in the gap.", "Counting from the valence-band top, the study from r²SCAN's energies, in the same gap, has (+3/+2) at 0.05 eV; (+2/+1) at 0.58 eV; (+1/0) at 1.13 eV.", "At a charge of +3, with three unpaired electrons and 66% of the atoms' spin on one W, it has 4 Al at 2.68 Å and 6 As at 2.79 Å. At a charge of +2, with two unpaired electrons and 66% of the atoms' spin on one W, it has 4 Al at 2.56 to 2.68 Å and 6 As at 2.77 to 2.84 Å. At a charge of +1, with one unpaired electron and 65% of the atoms' spin on one W, it has 4 Al at 2.54 to 2.66 Å and 6 As at 2.75 to 2.84 Å. At a charge of 0, it has 4 Al at 2.53 to 2.58 Å and 6 As at 2.83 Å.", "The defect's own relaxation in HSE06 gained 0.02 eV at +3, 0.02 eV at +2, 0.01 eV at +1, 0.01 eV at 0, 0.01 eV at −1 and 0.01 eV at −2.", "At a charge of 0 the defect can capture a hole from the valence-band top, which frees 1.13 eV. The atoms then move, by 1.5 amu^½ Å in mass-weighted distance, and give 0.18 eV to phonons, so the emission peaks at 0.95 eV. Of that relaxation, 0.06 eV is the correction for the cell's size, mostly for the ions' polarisation beyond it. The motion and its forces are only those within the cell. By the forces that set off that motion, the phonons' mean energy is 39 meV, and so the Huang–Rhys factor is 4.7. That makes the band 0.20 eV wide at half its height in the cold, and 0.25 eV at 300 K. The two states' parabolas cross 1.2 eV up, which is the classical barrier to capture without light. Any error in HSE06's gap passes into these energies. Stiff modes rule the phonons' mean energy, so the Huang–Rhys factor is a lower bound. This isn't the light of a transition within W's own d or f shells, which wasn't calculated. This hybrid's light, as it's calculated here, wasn't checked against measurement.", "Where W has a partly filled d or f shell, its levels are less sure, since its starting structures and spins come from semilocal functionals, and a hybrid too can misplace such a shell. That near the valence-band top, and at so high a charge, (+3/+2) may not lie in the gap at all, given the error of the correction for the cell's size."], "on DD-RSH-CAM": ["Our DFT code then relaxed the perfect cell and six of the defect's structures in DD-RSH-CAM, on the same lattice. The perfect cell's atoms hardly moved. The valence-band top is the perfect cell's highest level, moved by DD-RSH-CAM's step from its k-point to the true top, and the gap of 2.2 eV is DD-RSH-CAM's by our DFT code. DD-RSH-CAM's share of exact exchange falls from 100% at short range to 12% at long range, which is the inverse of the crystal's electronic permittivity, and is half way between at 0.4 Å.", "At each structure's end our DFT code searched for a lower electronic state, with the net spin free. The atoms were held in that search, so it can miss a state that is lower only once they have moved. For the states that count it found none more than 0.03 eV lower.", "With r²SCAN, VASP also relaxed the states that are stable or nearly so in a larger supercell, of 128 atoms whose images lie 16.1 Å apart, and corrected them likewise. That changed their energies by −0.15 eV at +3, −0.03 eV at +2, +0.02 eV at +1 and +0.01 eV at 0. DD-RSH-CAM wasn't run in that cell, and its energies at those charges are given the same changes. A still larger cell might move a level by up to as much again, either way. Any other charge takes the change of the nearest one that was repeated.", "As the Fermi level rises through the gap, the defect's charge goes from +3 to +2, then +1, then 0. (+3/+2) lies 0.13 eV above the valence-band top and 2.10 eV below the conduction-band bottom. (+2/+1) lies 0.65 eV above the valence-band top and 1.58 eV below the conduction-band bottom. (+1/0) lies 1.20 eV above the valence-band top and 1.03 eV below the conduction-band bottom. No negative state was found to be stable in the gap.", "Counting from the valence-band top, the study from r²SCAN's energies, in HSE06's gap of 2.1 eV, has (+3/+2) at 0.05 eV; (+2/+1) at 0.58 eV; (+1/0) at 1.13 eV. That puts (+3/+2) 2.04 eV, (+2/+1) 1.51 eV and (+1/0) 0.96 eV below HSE06's conduction-band bottom.", "At a charge of +3, with three unpaired electrons and 68% of the atoms' spin on one W, it has 4 Al at 2.69 Å and 6 As at 2.79 Å. At a charge of +2, with two unpaired electrons and 67% of the atoms' spin on one W, it has 4 Al at 2.56 to 2.68 Å and 6 As at 2.77 to 2.83 Å. At a charge of +1, with one unpaired electron and 67% of the atoms' spin on one W, it has 4 Al at 2.54 to 2.66 Å and 6 As at 2.75 to 2.84 Å. At a charge of 0, it has 4 Al at 2.53 to 2.58 Å and 6 As at 2.83 Å.", "In DD-RSH-CAM some of the charge is in a band at a charge of −1 and −2, so those are left out.", "The defect's own relaxation in DD-RSH-CAM gained 0.02 eV at +3, 0.02 eV at +2, 0.02 eV at +1 and 0.01 eV at 0.", "At a charge of 0 the defect can capture a hole from the valence-band top, which frees 1.20 eV. The atoms then move, by 1.5 amu^½ Å in mass-weighted distance, and give 0.18 eV to phonons, so the emission peaks at 1.02 eV. Of that relaxation, 0.05 eV is the correction for the cell's size, mostly for the ions' polarisation beyond it. The motion and its forces are only those within the cell. By the forces that set off that motion, the phonons' mean energy is 40 meV, and so the Huang–Rhys factor is 4.6. That makes the band 0.20 eV wide at half its height in the cold, and 0.25 eV at 300 K. The two states' parabolas cross 1.4 eV up, which is the classical barrier to capture without light. Any error in DD-RSH-CAM's gap passes into these energies. Stiff modes rule the phonons' mean energy, so the Huang–Rhys factor is a lower bound. This isn't the light of a transition within W's own d or f shells, which wasn't calculated. This hybrid's light, as it's calculated here, wasn't checked against measurement.", "Where W has a partly filled d or f shell, its levels are less sure, since its starting structures and spins come from semilocal functionals, and a hybrid too can misplace such a shell. That near the valence-band top, and at so high a charge, (+3/+2) may not lie in the gap at all, given the error of the correction for the cell's size."]}, "run_times": ["HSE06 single point, with a search for lower states, in our DFT code, 2 runs (54 to 55 atoms): 132 to 831 s each on 8 vCPUs (AMD EPYC).", "HSE06 relaxation, with a search for lower states, in our DFT code, 7 runs (54 to 55 atoms): 67 to 1,081 s each on 8 vCPUs (AMD EPYC, Intel Xeon).", "HSE06 band edges of the host in our DFT code (2 atoms): 9 s on 16 vCPUs (Intel Xeon).", "DD-RSH-CAM single point, with a search for lower states, in our DFT code, 2 runs (54 to 55 atoms): 579 to 1,484 s each on 8 vCPUs (AMD EPYC, Intel Xeon).", "DD-RSH-CAM relaxation, with a search for lower states, in our DFT code, 7 runs (54 to 55 atoms): 252 to 1,019 s each on 8 vCPUs (AMD EPYC, Intel Xeon).", "DD-RSH-CAM band edges of the host in our DFT code (2 atoms): 17 s on 16 vCPUs (Intel Xeon).", "HSE06 single point of a reference in our DFT code (1 atoms): 14 s on 8 vCPUs (AMD EPYC).", "r²SCAN single point, with a search for lower states, in our DFT code, 5 runs (54 to 55 atoms): 31 to 173 s each on 8 vCPUs (AMD EPYC, Intel Xeon).", "r²SCAN single point of a reference in our DFT code (1 atoms): 4 s on 8 vCPUs (AMD EPYC).", "G₀W₀ of the host in our DFT code (2 atoms): 13 s on 16 vCPUs (Intel Xeon).", "G₀W₀ of a doped supercell in our DFT code (55 atoms): 52 s on 16 vCPUs (AMD EPYC)."]}